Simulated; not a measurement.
{"formula": "TbMnO3", "space_group": "Pnma", "property": "the optical frequencies, with the atoms that move in each", "method": {"name": "lattice dynamics at Γ, starting from the crystal as relaxed in r²SCANh", "program": "our DFT code", "run_in": "r²SCANh", "as_run": ["Our DFT code calculated the vibrations at Γ from displacements in r²SCANh, for the relaxed crystal, in its magnetic order. The force constants come from a coarser k-mesh than usual, on which soft polar vibrations come out too soft."], "in_general": "The harmonic frequencies at the zone centre of the primitive cell are calculated in the ground state's own method and magnetic order, for a metal or an insulator. They leave out the longitudinal shift, anharmonicity and the rest of the zone, so they can't show that a crystal is stable. Against 15 or more crystals' measurements, r²SCAN's and HSE06's highest frequency was typically 2 or 3% off, more if soft. Our DFT code gives the force constants, or VASP the forces on displaced atoms, from which our own scripts take them. The scripts impose the crystal's symmetry and the acoustic sum rule, and find the modes.", "caveats": ["Our PAW files hold the 4f electrons of Tb in the core, as those of a trivalent ion, so its 4f moments and levels are left out unless a method treats that shell by name."]}, "notes": ["Our DFT code calculated the vibrations at Γ from displacements in r²SCANh, for the relaxed crystal, in its magnetic order. The force constants come from a coarser k-mesh than usual, on which soft polar vibrations come out too soft."], "values": {"lowest_optical_vibration_at_Γ_in_cm⁻¹": 85, "highest_vibration_at_Γ_without_the_longitudinal_shift_in_cm⁻¹": 667}, "structure": {"cell": {"a": 5.845, "b": 7.35, "c": 5.268}, "sites": [["Tb", "4c", 0.0845, 0.25, 0.4821], ["Mn", "4a", 0, 0, 0], ["O", "4c", 0.4657, 0.25, 0.6094], ["O", "8d", 0.1725, 0.5528, 0.704]], "relaxed_in": "r²SCANh", "starting_structure": "a measured one from the Crystallography Open Database"}, "notes_on_the_results": {"notes": ["Optical vibrations at Γ in cm⁻¹, each with the element that has the largest share of its kinetic energy: 85 (83% Tb), 98 (77% Tb), 116 (98% Tb), 116 (97% Tb), 120 (74% Tb), 140 (98% Tb), 143 (95% Tb), 163 (94% Tb), 169 (45% Mn), 169 (99% Tb), 174 (57% Mn), 186 (37% Mn), 187 (70% Mn), 200 (78% Mn), 207 (56% Mn), 225 (67% Mn), 261 (46% O), 264 (64% Mn), 281 (60% Mn), 284 (98% O), 287 (45% O), 288 (96% O), 315 (57% O), 319 (99% O), 323 (99% O), 331 (92% O), 332 (88% O), 335 (69% O), 337 (98% O), 337 (99% O), 344 (57% O), 353 (97% O), 362 (51% O), 382 (72% O), 386 (98% O), 391 (100% O), 397 (87% O), 408 (74% Mn), 463 (100% O), 476 (99% O), 476 (87% O), 485 (100% O), 505 (100% O), 511 (95% O), 519 (100% O), 525 (68% O), 531 (98% O), 541 (75% O), 542 (100% O), 546 (69% O), 577 (74% O), 582 (77% O), 586 (87% O), 595 (89% O), 615 (100% O), 654 (100% O), 667 (98% O). In a polar crystal these are the transverse frequencies.", "Each element's frequency in cm⁻¹, if one of its atoms moved in every primitive cell, all in step, with the other atoms held, as a root mean square over sites and directions: Tb 151, Mn 321 and O 445. The root mean square of all the frequencies at Γ, with the three acoustic ones as zero, is 379 cm⁻¹."]}, "run_times": {"this_calculation": ["Our DFT code, r²SCANh finite-difference Γ-point phonons with their ground state (20 atoms, 24 k-points, spin-polarised): 35 min on 32 vCPUs (AMD EPYC)."]}}